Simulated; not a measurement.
{"formula": "KLuBeTe3", "space_group": "Cmcm", "property": "electric field gradients and quadrupole couplings", "method": {"name": "r²SCAN+rVV10", "program": "dft", "known_error": "In our tests on 74 crystals, 83 quadrupole couplings of various elements lay typically 10% from the measured ones, and within 25% four times in five, though small ones can be far off."}, "notes": ["The gradients are for atoms at rest. Vzz is the tensor's principal value of largest size. A coupling is the size of eQVzz/h, for the isotope's tabulated quadrupole moment Q (Stone, IAEA, INDC(NDS)-0833, 2021). A site's number counts its element's sites in the structure's order.", "Spin–orbit coupling is left out, which can move the gradients at and beside Lu and Te. In our tests it moved some heavy elements' by next to nothing, and Bi's in Bi₂Se₃ by over half.", "The remaining notes are on the crystal's structure and ground state.", "The gap in r²SCAN+rVV10 is typically 20 to 30% too narrow, by our tests.", "With spin–orbit coupling a gap in r²SCAN+rVV10 is usually too narrow, so it needn't be nearer the real one than the gap without."], "caution": "Some of these results are doubtful; see the notes after them.", "values": {"sites": {"K": {"Vzz_1e21_V_per_m2": 0.27, "asymmetry": 0.16, "Vzz_axis": "along c", "isotope": "39K", "quadrupole_coupling_size_MHz": 0.399, "highest_NQR_line_MHz": 0.2}, "Lu": {"Vzz_1e21_V_per_m2": 8.45, "asymmetry": 0.39, "isotope": "175Lu", "quadrupole_coupling_size_MHz": 713, "highest_NQR_line_MHz": 150}, "Be": {"Vzz_1e21_V_per_m2": -0.24, "asymmetry": 0.86, "isotope": "9Be", "quadrupole_coupling_size_MHz": 0.304, "highest_NQR_line_MHz": 0.169}, "Te1": {"Vzz_1e21_V_per_m2": 15.4, "asymmetry": 0.31}, "Te2": {"Vzz_1e21_V_per_m2": 17.4, "asymmetry": 0.09}}}, "structure": {"cell": {"a": 4.208, "b": 15.371, "c": 11.331}, "sites": [["K", "4c", 0, 0.2547, 0.25], ["Lu", "4a", 0, 0, 0], ["Be", "4c", 0, 0.5383, 0.25], ["Te", "4c", 0, 0.9379, 0.25], ["Te", "8f", 0, 0.3716, 0.5701]], "relaxed_in": "r²SCAN+rVV10", "starting_structure": "a calculated one from the Open Quantum Materials Database"}, "ground_state": {"method": "r²SCAN+rVV10", "program": "dft", "energy_above_hull_meV_per_atom": 42, "magnetic_order": "none"}, "notes_on_the_results": {"notes": ["Where the asymmetry is near 1, Vzz's sign and axis say little."]}, "run_times": {"this_property": ["r²SCAN+rVV10 single point with electric field gradients (12 atoms, 120 k-points): 59 s on 4 vCPUs (Intel Xeon)."]}}